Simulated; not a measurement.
{"formula": "YFeO3", "space_group": "Pnma", "property": "the electronic and static permittivities, Born charges and optical vibrations at Γ", "method": {"name": "the dielectric response, starting from the crystal as relaxed in PBE0", "program": "our DFT code", "run_in": "PBE0", "as_run": ["Our DFT code calculated the response to a field and the vibrations at Γ by perturbation theory in PBE0, for the relaxed crystal, in its magnetic order. The force constants come from a coarser k-mesh than usual, on which soft polar vibrations come out too soft."], "by_quantity": ["birefringence: PBE0, of the electrons alone, at long wavelengths; in size", "refractive index: PBE0, of the electrons alone, at long wavelengths"], "in_general": "Perturbation theory gives the electronic permittivity and, except in most magnets, the Born charges. Where it can't take the ground state's functional, another stands in. Harmonic vibrations give the ions' part. Against measurements, r²SCAN's electronic permittivity was typically 5% off (HSE06's 2%), at worst 31% high or 66% low, and the top frequency 3%. Across 120 crystals, r²SCAN's static permittivity was typically 4% off below 20, and 21% above. Our DFT code gives the electrons' response and force constants. A repeat uses VASP. Our own scripts take slopes where runs give only forces or Berry phases, impose symmetry and sum rules, find the modes, and apply Gonze and Lee's formulas."}, "notes": ["Our DFT code calculated the response to a field and the vibrations at Γ by perturbation theory in PBE0, for the relaxed crystal, in its magnetic order. The force constants come from a coarser k-mesh than usual, on which soft polar vibrations come out too soft."], "structure": {"cell": {"a": 5.582, "b": 7.607, "c": 5.274}, "sites": [["Y", "4c", 0.0684, 0.25, 0.4813], ["Fe", "4a", 0, 0, 0], ["O", "4c", 0.4588, 0.25, 0.6124], ["O", "8d", 0.1957, 0.558, 0.6934]], "relaxed_in": "PBE0", "starting_structure": "a measured one from the Crystallography Open Database"}, "values": {"electronic_permittivity": 4.92, "static_permittivity": 26.4, "refractive_index": 2.218, "birefringence": 0.05, "lowest_optical_vibration_at_Γ_in_cm⁻¹": 97, "highest_vibration_at_Γ_without_the_longitudinal_shift_in_cm⁻¹": 668, "highest_vibration_at_Γ_with_the_longitudinal_shift_in_cm⁻¹": 670}, "notes_on_the_results": {"notes": ["Electronic permittivity ε∞, with the ions held: 5.03 along a, 4.81 along b and 4.93 along c, with a mean of 4.92. Well below the gap and above the vibrations, the mean gives a refractive index of 2.218, and the birefringence is 0.050.", "Born charges in e, as means over directions: Y +3.81, Fe +4.00, O1 −2.61 (principal values −3.22, −2.69 and −1.92), O2 −2.60 (principal values −3.35, −2.32 and −2.12).", "Static permittivity, with the ions free and the cell held: 23.9 along a, 28.8 along b and 26.4 along c, with a mean of 26.4. Of the 21.5 that the ions add to the mean, 3.83 comes from the vibration at 157 cm⁻¹ (kinetic energy 57% O, 25% Fe and 18% Y), 3.07 from that at 249 cm⁻¹ (66% Fe and 31% O) and 2.49 from that at 308 cm⁻¹ (67% O and 25% Fe). The lowest vibration that adds 0.1 or more is at 138 cm⁻¹ (64% Y and 32% Fe), and adds 0.23. The polar vibrations' mean frequency, weighted by what each adds and taken over inverse squares, is 225 cm⁻¹.", "Optical vibrations at Γ, without the longitudinal shift, run from 97 to 668 cm⁻¹, and number 57. The lowest one's kinetic energy is 64% Y, 20% O and 16% Fe, and the highest one's 100% O. With the field that a long polar wave brings, the highest frequency in any direction is 670 cm⁻¹, and that vibration's kinetic energy is 78% O and 14% Fe."]}, "run_times": {"this_calculation": ["Our DFT code, PBE0 DFPT Γ-point phonons with their ground state (20 atoms, 24 k-points, spin-polarised): 40 min on 32 vCPUs (Intel Xeon).", "Our DFT code, PBE0 single point (20 atoms, 24 k-points, spin-polarised): 2.3 min on 16 vCPUs (Intel Xeon).", "Our DFT code, PBE0 DFPT permittivity and Born charges with their ground state (20 atoms, 24 k-points, spin-polarised): 31 min on 32 vCPUs (Intel Xeon).", "Together these used 39 vCPU-hours."]}}